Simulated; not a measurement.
{"formula": "CsH", "space_group": "Fm-3m", "property": "electronic permittivity and Born charges", "method": {"name": "HSE06 perturbation theory, with the ions held, on the structure from r²SCAN+rVV10", "program": "dft", "known_error": "In our tests of HSE06 on 19 crystals without moments, the electronic permittivity was typically 2% from the measured one, and at worst 35% too low."}, "notes": ["The indices and the reflectance, at normal incidence, hold well below the gap and above the vibrations, and the polarisability is by Clausius and Mossotti's relation.", "The structure's stability wasn't tested in HSE06.", "The remaining notes are on the crystal's structure and ground state.", "A real form can lie above another if it is made at high pressure or temperature. DFT can also misrank two forms, as r²SCAN puts rutile above anatase, and hcp Co above bcc.", "The gap in r²SCAN+rVV10 is typically 20 to 30% too narrow, by our tests."], "values": {"electronic_permittivity": 2.89, "refractive_index": 1.7, "principal_refractive_indices": [1.7, 1.7, 1.7], "birefringence": 0.0, "reflectance_below_the_gap": 0.067, "electronic_polarisability_Å3_per_formula_unit": 5.74, "electronic_permittivity_tensor": [[2.89, 0, 0], [0, 2.89, 0], [0, 0, 2.89]], "born_charges_e": [{"site": "Cs", "mean": 1.12}, {"site": "H", "mean": -1.12}]}, "measured": ["Measured: refractive index 1.28 (at 589 nm)."], "structure": {"cell": {"a": 6.288}, "sites": [["Cs", "4a", 0, 0, 0], ["H", "4b", 0.5, 0.5, 0.5]], "relaxed_in": "r²SCAN+rVV10", "starting_structure": "a measured one from the Crystallography Open Database"}, "ground_state": {"method": "r²SCAN+rVV10", "program": "dft", "energy_above_hull_meV_per_atom": 6, "magnetic_order": "none"}, "notes_on_the_results": {"notes": ["The remaining notes are on the crystal's structure and ground state.", "The crystal lies 6 meV per atom above another structure of this formula, one from the Materials Project in space group Pm-3m."]}, "run_times": {"this_property": ["HSE06 single point (2 atoms, 4×4×4 k-mesh): 3 s on 16 vCPUs (Intel Xeon).", "HSE06 DFPT permittivity and Born charges with their ground state (2 atoms, 4×4×4 k-mesh, further k-points of its own for the field's response): 10 s on 16 vCPUs (AMD EPYC).", "Together these used 3.5 vCPU-minutes."]}}